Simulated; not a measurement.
{"formula": "K2MgPu3O12", "space_group": "P-1", "property": "magnetic ground state among collinear orders", "method": {"name": "r²SCAN+U (U = 1 eV on Pu)", "program": "dft", "known_error": "Our tests don't give its error for the magnetic order of a compound of Np or Pu, and it can choose the wrong order, or give one to a crystal that really has none."}, "notes": ["The moments are spins alone, and a site's is that within a sphere whose radius is about 0.4 of its atom's shortest bond.", "A label such as Pu3 counts that element's sites, in the structure's order.", "The values with spin–orbit coupling rest on a further run, with no atom moved and the spins started along c. All the others leave it out. A small change in an actinide's spin doesn't show that the coupling matters little.", "The moments on plutonium are the spins alone, without the orbital moment, which opposes the spin and is usually as large or larger. The real moments on plutonium, and their order, may be quite different, or they may vanish.", "With spin–orbit coupling a gap in r²SCAN+U is usually too narrow, so it needn't be nearer the real one than the gap without.", "With a U, an order of the f orbitals can distort a crystal far more than it really does."], "caution": "Some of these results are doubtful; see the notes after them.", "structure": {"cell": {"a": 7.297, "b": 7.353, "c": 7.366, "alpha": 65.14, "beta": 64.46, "gamma": 64.65}, "sites": [["K", "2i", 0.3194, 0.4999, 0.3295], ["Mg", "1a", 0, 0, 0], ["Pu", "1b", 0, 0, 0.5], ["Pu", "1c", 0, 0.5, 0], ["Pu", "1d", 0.5, 0, 0], ["O", "2i", 0.0475, 0.6879, 0.0695], ["O", "2i", 0.0499, 0.6897, 0.6706], ["O", "2i", 0.0614, 0.0579, 0.6845], ["O", "2i", 0.3054, 0.3503, 0.9348], ["O", "2i", 0.3238, 0.9189, 0.3205], ["O", "2i", 0.3245, 0.9221, 0.9491]], "relaxed_in": "r²SCAN+U (U = 1 eV on Pu)", "starting_structure": "a calculated one from the Alexandria database"}, "values": {"magnetic_order": "ferrimagnetic", "kind_of_order_is_decided_in_this_method": false, "net_moment_μB_per_formula_unit": 2.0, "magnetisation_T": 0.076, "site_moments_μB": {"Pu3": 1.76, "Pu2": -1.05, "Pu1": 1.16, "O3": -0.06, "O6": -0.1, "O1": 0.05, "O4": 0.05, "O2": -0.04, "O5": -0.11}, "with_spin_orbit": {"sizes_of_spin_moments_μB": {"Pu": {"from": 0.97, "to": 1.6}}, "net_spin_moment_μB_per_formula_unit": 1.89}, "without_it_on_the_same_k_points": {"sizes_of_spin_moments_μB": {"Pu": {"from": 1.05, "to": 1.76}}, "net_spin_moment_μB_per_formula_unit": 2.0}, "list_of_orders": [{"order": "the ground state's order (spins opposed in none of the Pu1–Pu3 pairs at 3.91 Å, all of the Pu2–Pu3 pairs at 3.92 Å, all of the Pu1–Pu2 pairs at 3.96 Å, all of the Pu2–Pu3 pairs at 6.19 Å and none of the Pu1–Pu3 pairs at 6.20 Å)", "energy_meV_per_magnetic_atom": -5.2}, {"order": "spins opposed in none of the Pu1–Pu3 pairs at 3.91 Å, all of the Pu2–Pu3 pairs at 3.92 Å, all of the Pu1–Pu2 pairs at 3.96 Å, none of the Pu2–Pu3 pairs at 6.19 Å and all of the Pu1–Pu3 pairs at 6.20 Å", "energy_meV_per_magnetic_atom": -4.9}, {"order": "spins opposed in none of the Pu1–Pu3 pairs at 3.91 Å, half of the Pu2–Pu3 pairs at 3.92 Å, half of the Pu1–Pu2 pairs at 3.96 Å, half of the Pu2–Pu3 pairs at 6.19 Å and all of the Pu1–Pu3 pairs at 6.20 Å", "energy_meV_per_magnetic_atom": -2.3}, {"order": "parallel spins", "energy_meV_per_magnetic_atom": 0}, {"order": "spins opposed in all of the Pu1–Pu3 pairs at 3.91 Å, none of the Pu2–Pu3 pairs at 3.92 Å, all of the Pu1–Pu2 pairs at 3.96 Å, none of the Pu2–Pu3 pairs at 6.19 Å and all of the Pu1–Pu3 pairs at 6.20 Å", "energy_meV_per_magnetic_atom": 2.1}]}, "ground_state": {"method": "r²SCAN+U", "program": "dft", "energy_above_hull_meV_per_atom": 111}, "notes_on_the_results": {"notes": ["By their coarse meshes of k-points, the list's energies can be several meV off.", "The crystal's relaxation began in space group R-3m with 18 atoms in the primitive cell, and didn't keep that symmetry.", "The magnetic order is undecided, since the lowest states are too close to rank with confidence. One of them has opposed spins and no net moment, and the values are for another. Spins are opposed in all of the Pu2–Pu3 pairs at 3.92 Å and in all of the Pu1–Pu2 pairs at 3.96 Å.", "This is the lowest state found from 21 collinear starts. The list's distances and energies, per Pu, are from rougher runs with fewer k-points, on the structure relaxed from parallel spins. With the two compared states relaxed and with the full k-points, this state lies 5.3 meV per Pu below parallel spins. The list leaves out further states, from −2.1 up.", "The electrons with a U may settle in several states, and this is the lowest that a search found in this cell. The orbitals with a U have less symmetry than the starting structure, and the atoms were free to follow."]}}